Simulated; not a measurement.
{"formula": "C5H8ClN3", "space_group": "C2/m", "property": "infrared spectrum", "method": {"name": "r²SCAN+rVV10, from the harmonic vibrations at Γ and the Born charges, with the response to a field in r²SCAN", "program": "dft", "known_error": "In our tests of r²SCAN on 200 measured infrared and Raman lines of 41 crystals, half of the frequencies were within 1.6% and nine in ten within 7%, soft ones worst, but no intensity was compared with a measurement."}, "notes": ["By symmetry, the optical modes are 28Ag + 23Bg, seen in Raman spectra alone; and 22Au + 26Bu, seen in infrared spectra alone.", "Only a few kinds of bond are examined in naming a mode's motion, so it may also stretch others.", "The lines are at their harmonic, transverse frequencies. Stability away from Γ wasn't calculated. Intensities are areas, averaged over directions and for a mole of the formula as it's written. A relative one has the largest as 100, and is null where symmetry forbids the line. Brackets give the direction of the field that is absorbed. Only the main shares of the kinetic energy are given.", "Harmonic stretches of bonds to H lie several per cent above the real ones.", "The remaining notes are on the crystal's structure and ground state.", "In a crystal of molecules, the gap in r²SCAN+rVV10 was typically 35 to 45% narrower than by G₀W₀ in our tests."], "structure": {"cell": {"a": 10.729, "b": 9.035, "c": 6.634, "beta": 96.8}, "sites": [["C", "4i", 0.2082, 0, 0.349], ["C", "8j", 0.0171, 0.1326, 0.2577], ["C", "8j", 0.1458, 0.1339, 0.3191], ["H", "4i", 0.1398, 0, 0.8083], ["H", "4i", 0.3083, 0, 0.3968], ["H", "8j", 0.0032, 0.3498, 0.7986], ["H", "8j", 0.1374, 0.2501, 0.857], ["H", "8j", 0.1927, 0.2396, 0.3398], ["N", "4i", 0.0429, 0, 0.7687], ["N", "8j", 0.0523, 0.2566, 0.7736], ["Cl", "4i", 0.331, 0, 0.8763]], "relaxed_in": "r²SCAN+rVV10", "starting_structure": "a measured one from the Crystallography Open Database"}, "values": {"infrared_active_lines": 48, "strongest_line_cm-1": 2974, "its_intensity_km_per_mol": 2650, "total_intensity_km_per_mol": 9066, "highest_polar_longitudinal_frequency_cm-1": 3592, "lines": [{"frequency_cm-1": 50, "symmetry": "Bg", "relative_intensity": null, "raman_active": true, "kinetic_energy": "N 49%, C 33%", "motion": "shifts C₅H₈N₃ groups"}, {"frequency_cm-1": 66, "symmetry": "Ag", "relative_intensity": null, "raman_active": true, "kinetic_energy": "C 35%, Cl 34%, N 25%", "motion": "shifts C₅H₈N₃ groups"}, {"frequency_cm-1": 74, "symmetry": "Au (∥ b)", "relative_intensity": 0, "raman_active": false, "kinetic_energy": "N 50%, C 28%, H 16%", "motion": "turns C₅H₈N₃ groups"}, {"frequency_cm-1": 87, "symmetry": "Bg", "relative_intensity": null, "raman_active": true, "kinetic_energy": "C 49%, N 34%, H 16%", "motion": "turns C₅H₈N₃ groups"}, {"frequency_cm-1": 95, "symmetry": "Ag", "relative_intensity": null, "raman_active": true, "kinetic_energy": "Cl 72%, C 19%"}, {"frequency_cm-1": 107, "symmetry": "Bg", "relative_intensity": null, "raman_active": true, "kinetic_energy": "N 38%, Cl 37%, C 18%", "motion": "turns C₅H₈N₃ groups"}, {"frequency_cm-1": 109, "symmetry": "Bu (⊥ b)", "relative_intensity": 0, "raman_active": false, "kinetic_energy": "Cl 75%"}, {"frequency_cm-1": 125, "symmetry": "Au (∥ b)", "relative_intensity": 1, "raman_active": false, "kinetic_energy": "Cl 55%, C 27%"}, {"frequency_cm-1": 130, "symmetry": "Ag", "relative_intensity": null, "raman_active": true, "kinetic_energy": "C 72%", "motion": "shifts C₅H₈N₃ groups"}, {"frequency_cm-1": 132, "symmetry": "Bg", "relative_intensity": null, "raman_active": true, "kinetic_energy": "Cl 51%, N 31%"}, {"frequency_cm-1": 141, "symmetry": "Bu (⊥ b)", "relative_intensity": 0, "raman_active": false, "kinetic_energy": "C 55%, N 30%", "motion": "turns C₅H₈N₃ groups"}, {"frequency_cm-1": 148, "symmetry": "Ag", "relative_intensity": null, "raman_active": true, "kinetic_energy": "N 53%, C 26%", "motion": "turns C₅H₈N₃ groups"}, {"frequency_cm-1": 160, "symmetry": "Bu (⊥ b)", "relative_intensity": 4, "raman_active": false, "kinetic_energy": "Cl 75%"}, {"frequency_cm-1": 168, "symmetry": "Au (∥ b)", "relative_intensity": 1, "raman_active": false, "kinetic_energy": "N 51%, C 25%", "motion": "turns C₅H₈N₃ groups"}, {"frequency_cm-1": 175, "symmetry": "Ag", "relative_intensity": null, "raman_active": true, "kinetic_energy": "Cl 76%"}, {"frequency_cm-1": 220, "symmetry": "Au (∥ b)", "relative_intensity": 0, "raman_active": false, "kinetic_energy": "C 55%, N 26%, H 19%", "motion": "bends C₅H₈N₃ groups"}, {"frequency_cm-1": 230, "symmetry": "Bu (⊥ b)", "relative_intensity": 0, "raman_active": false, "kinetic_energy": "N 84%", "motion": "bends C₅H₈N₃ groups"}, {"frequency_cm-1": 237, "symmetry": "Bg", "relative_intensity": null, "raman_active": true, "kinetic_energy": "C 65%, H 19%, N 16%", "motion": "bends C₅H₈N₃ groups"}, {"frequency_cm-1": 255, "symmetry": "Ag", "relative_intensity": null, "raman_active": true, "kinetic_energy": "N 86%", "motion": "bends C₅H₈N₃ groups"}, {"frequency_cm-1": 327, "symmetry": "Bu (⊥ b)", "relative_intensity": 0, "raman_active": false, "kinetic_energy": "N 56%, H 33%", "motion": "bends C₅H₈N₃ groups"}, {"frequency_cm-1": 331, "symmetry": "Ag", "relative_intensity": null, "raman_active": true, "kinetic_energy": "N 56%, H 33%", "motion": "bends C₅H₈N₃ groups"}, {"frequency_cm-1": 438, "symmetry": "Bu (⊥ b)", "relative_intensity": 4, "raman_active": false, "kinetic_energy": "C 63%, H 30%", "motion": "bends C₅H₈N₃ groups"}, {"frequency_cm-1": 447, "symmetry": "Ag", "relative_intensity": null, "raman_active": true, "kinetic_energy": "C 63%, H 28%", "motion": "bends C₅H₈N₃ groups"}, {"frequency_cm-1": 458, "symmetry": "Bg", "relative_intensity": null, "raman_active": true, "kinetic_energy": "H 57%, C 30%", "motion": "bends C₅H₈N₃ groups"}, {"frequency_cm-1": 459, "symmetry": "Au (∥ b)", "relative_intensity": 0, "raman_active": false, "kinetic_energy": "H 56%, C 30%", "motion": "bends C₅H₈N₃ groups"}, {"frequency_cm-1": 482, "symmetry": "Ag", "relative_intensity": null, "raman_active": true, "kinetic_energy": "H 84%", "motion": "bends C₅H₈N₃ groups"}, {"frequency_cm-1": 487, "symmetry": "Bu (⊥ b)", "relative_intensity": 11, "raman_active": false, "kinetic_energy": "H 86%", "motion": "bends C₅H₈N₃ groups"}, {"frequency_cm-1": 495, "symmetry": "Au (∥ b)", "relative_intensity": 5, "raman_active": false, "kinetic_energy": "H 62%, N 23%", "motion": "bends C₅H₈N₃ groups"}, {"frequency_cm-1": 503, "symmetry": "Bg", "relative_intensity": null, "raman_active": true, "kinetic_energy": "H 64%, N 23%", "motion": "bends C₅H₈N₃ groups"}, {"frequency_cm-1": 548, "symmetry": "Bg", "relative_intensity": null, "raman_active": true, "kinetic_energy": "C 57%, N 26%, H 17%", "motion": "bends C₅H₈N₃ groups"}, {"frequency_cm-1": 551, "symmetry": "Au (∥ b)", "relative_intensity": 0, "raman_active": false, "kinetic_energy": "C 59%, N 24%, H 17%", "motion": "bends C₅H₈N₃ groups"}, {"frequency_cm-1": 568, "symmetry": "Bu (⊥ b)", "relative_intensity": 4, "raman_active": false, "kinetic_energy": "N 50%, C 38%", "motion": "bends C₅H₈N₃ groups"}, {"frequency_cm-1": 574, "symmetry": "Ag", "relative_intensity": null, "raman_active": true, "kinetic_energy": "N 48%, C 42%", "motion": "bends C₅H₈N₃ groups"}, {"frequency_cm-1": 613, "symmetry": "Bg", "relative_intensity": null, "raman_active": true, "kinetic_energy": "H 84%", "motion": "bends C₅H₈N₃ groups"}, {"frequency_cm-1": 641, "symmetry": "Bu (⊥ b)", "relative_intensity": 16, "raman_active": false, "kinetic_energy": "H 77%", "motion": "bends C₅H₈N₃ groups"}, {"frequency_cm-1": 672, "symmetry": "Bg", "relative_intensity": null, "raman_active": true, "kinetic_energy": "C 83%", "motion": "bends C₅H₈N₃ groups"}, {"frequency_cm-1": 673, "symmetry": "Au (∥ b)", "relative_intensity": 0, "raman_active": false, "kinetic_energy": "C 76%, H 22%", "motion": "bends C₅H₈N₃ groups"}, {"frequency_cm-1": 679, "symmetry": "Au (∥ b)", "relative_intensity": 15, "raman_active": false, "kinetic_energy": "H 80%", "motion": "bends C₅H₈N₃ groups"}, {"frequency_cm-1": 712, "symmetry": "Ag", "relative_intensity": null, "raman_active": true, "kinetic_energy": "H 68%, C 16%, N 16%", "motion": "bends C₅H₈N₃ groups"}, {"frequency_cm-1": 740, "symmetry": "Bu (⊥ b)", "relative_intensity": 0, "raman_active": false, "kinetic_energy": "C 67%, H 21%", "motion": "bends C₅H₈N₃ groups"}, {"frequency_cm-1": 751, "symmetry": "Ag", "relative_intensity": null, "raman_active": true, "kinetic_energy": "C 71%, H 18%", "motion": "bends C₅H₈N₃ groups"}, {"frequency_cm-1": 778, "symmetry": "Bu (⊥ b)", "relative_intensity": 1, "raman_active": false, "kinetic_energy": "C 54%, N 32%", "motion": "bends C₅H₈N₃ groups"}, {"frequency_cm-1": 791, "symmetry": "Ag", "relative_intensity": null, "raman_active": true, "kinetic_energy": "C 44%, H 30%, N 26%", "motion": "bends C₅H₈N₃ groups"}, {"frequency_cm-1": 807, "symmetry": "Bu (⊥ b)", "relative_intensity": 4, "raman_active": false, "kinetic_energy": "H 70%, C 29%", "motion": "bends C₅H₈N₃ groups"}, {"frequency_cm-1": 821, "symmetry": "Ag", "relative_intensity": null, "raman_active": true, "kinetic_energy": "H 75%, C 24%", "motion": "bends C₅H₈N₃ groups"}, {"frequency_cm-1": 857, "symmetry": "Au (∥ b)", "relative_intensity": 0, "raman_active": false, "kinetic_energy": "H 69%, C 30%", "motion": "bends C₅H₈N₃ groups"}, {"frequency_cm-1": 872, "symmetry": "Bu (⊥ b)", "relative_intensity": 4, "raman_active": false, "kinetic_energy": "H 89%", "motion": "bends C₅H₈N₃ groups"}, {"frequency_cm-1": 875, "symmetry": "Ag", "relative_intensity": null, "raman_active": true, "kinetic_energy": "H 86%", "motion": "bends C₅H₈N₃ groups"}, {"frequency_cm-1": 879, "symmetry": "Bg", "relative_intensity": null, "raman_active": true, "kinetic_energy": "H 75%, C 25%", "motion": "bends C₅H₈N₃ groups"}, {"frequency_cm-1": 999, "symmetry": "Bu (⊥ b)", "relative_intensity": 0, "raman_active": false, "kinetic_energy": "H 76%, C 23%", "motion": "bends C₅H₈N₃ groups"}, {"frequency_cm-1": 1001, "symmetry": "Bg", "relative_intensity": null, "raman_active": true, "kinetic_energy": "H 39%, C 33%, N 28%"}, {"frequency_cm-1": 1004, "symmetry": "Au (∥ b)", "relative_intensity": 0, "raman_active": false, "kinetic_energy": "H 40%, C 32%, N 28%"}, {"frequency_cm-1": 1004, "symmetry": "Ag", "relative_intensity": null, "raman_active": true, "kinetic_energy": "H 76%, C 23%", "motion": "bends C₅H₈N₃ groups"}, {"frequency_cm-1": 1008, "symmetry": "Bu (⊥ b)", "relative_intensity": 1, "raman_active": false, "kinetic_energy": "C 49%, N 38%"}, {"frequency_cm-1": 1009, "symmetry": "Ag", "relative_intensity": null, "raman_active": true, "kinetic_energy": "C 50%, N 36%"}, {"frequency_cm-1": 1068, "symmetry": "Bu (⊥ b)", "relative_intensity": 0, "raman_active": false, "kinetic_energy": "H 57%, C 36%", "motion": "bends C₅H₈N₃ groups"}, {"frequency_cm-1": 1068, "symmetry": "Ag", "relative_intensity": null, "raman_active": true, "kinetic_energy": "H 57%, C 36%", "motion": "bends C₅H₈N₃ groups"}, {"frequency_cm-1": 1137, "symmetry": "Bu (⊥ b)", "relative_intensity": 0, "raman_active": false, "kinetic_energy": "H 79%", "motion": "bends C₅H₈N₃ groups"}, {"frequency_cm-1": 1137, "symmetry": "Bg", "relative_intensity": null, "raman_active": true, "kinetic_energy": "H 68%, N 27%", "motion": "bends C₅H₈N₃ groups"}, {"frequency_cm-1": 1139, "symmetry": "Ag", "relative_intensity": null, "raman_active": true, "kinetic_energy": "H 79%", "motion": "bends C₅H₈N₃ groups"}, {"frequency_cm-1": 1139, "symmetry": "Au (∥ b)", "relative_intensity": 2, "raman_active": false, "kinetic_energy": "H 69%, N 28%", "motion": "bends C₅H₈N₃ groups"}, {"frequency_cm-1": 1187, "symmetry": "Au (∥ b)", "relative_intensity": 2, "raman_active": false, "kinetic_energy": "H 80%, N 16%", "motion": "bends C₅H₈N₃ groups"}, {"frequency_cm-1": 1190, "symmetry": "Bg", "relative_intensity": null, "raman_active": true, "kinetic_energy": "H 78%, N 17%", "motion": "bends C₅H₈N₃ groups"}, {"frequency_cm-1": 1324, "symmetry": "Bg", "relative_intensity": null, "raman_active": true, "kinetic_energy": "H 55%, C 32%", "motion": "bends C₅H₈N₃ groups"}, {"frequency_cm-1": 1329, "symmetry": "Au (∥ b)", "relative_intensity": 0, "raman_active": false, "kinetic_energy": "H 57%, C 31%", "motion": "bends C₅H₈N₃ groups"}, {"frequency_cm-1": 1382, "symmetry": "Bg", "relative_intensity": null, "raman_active": true, "kinetic_energy": "C 78%"}, {"frequency_cm-1": 1385, "symmetry": "Au (∥ b)", "relative_intensity": 0, "raman_active": false, "kinetic_energy": "C 76%"}, {"frequency_cm-1": 1419, "symmetry": "Bg", "relative_intensity": null, "raman_active": true, "kinetic_energy": "H 65%, C 32%", "motion": "bends C₅H₈N₃ groups"}, {"frequency_cm-1": 1424, "symmetry": "Au (∥ b)", "relative_intensity": 9, "raman_active": false, "kinetic_energy": "H 63%, C 33%", "motion": "bends C₅H₈N₃ groups"}, {"frequency_cm-1": 1424, "symmetry": "Ag", "relative_intensity": null, "raman_active": true, "kinetic_energy": "C 61%, H 30%"}, {"frequency_cm-1": 1426, "symmetry": "Bu (⊥ b)", "relative_intensity": 0, "raman_active": false, "kinetic_energy": "C 64%, H 27%"}, {"frequency_cm-1": 1512, "symmetry": "Bu (⊥ b)", "relative_intensity": 1, "raman_active": false, "kinetic_energy": "C 66%, H 23%", "motion": "stretches C–N"}, {"frequency_cm-1": 1526, "symmetry": "Ag", "relative_intensity": null, "raman_active": true, "kinetic_energy": "C 66%, H 24%", "motion": "stretches C–N"}, {"frequency_cm-1": 1583, "symmetry": "Au (∥ b)", "relative_intensity": 0, "raman_active": false, "kinetic_energy": "C 72%, H 27%", "motion": "stretches C–C"}, {"frequency_cm-1": 1586, "symmetry": "Bg", "relative_intensity": null, "raman_active": true, "kinetic_energy": "C 77%, H 21%", "motion": "stretches C–C"}, {"frequency_cm-1": 1607, "symmetry": "Ag", "relative_intensity": null, "raman_active": true, "kinetic_energy": "H 71%, C 18%", "motion": "bends C₅H₈N₃ groups"}, {"frequency_cm-1": 1609, "symmetry": "Bg", "relative_intensity": null, "raman_active": true, "kinetic_energy": "H 83%", "motion": "bends C₅H₈N₃ groups"}, {"frequency_cm-1": 1612, "symmetry": "Au (∥ b)", "relative_intensity": 9, "raman_active": false, "kinetic_energy": "H 82%", "motion": "bends C₅H₈N₃ groups"}, {"frequency_cm-1": 1637, "symmetry": "Bu (⊥ b)", "relative_intensity": 1, "raman_active": false, "kinetic_energy": "H 72%, C 20%", "motion": "bends C₅H₈N₃ groups"}, {"frequency_cm-1": 1668, "symmetry": "Ag", "relative_intensity": null, "raman_active": true, "kinetic_energy": "C 73%, H 16%"}, {"frequency_cm-1": 1669, "symmetry": "Bu (⊥ b)", "relative_intensity": 23, "raman_active": false, "kinetic_energy": "C 69%, H 19%"}, {"frequency_cm-1": 1671, "symmetry": "Bg", "relative_intensity": null, "raman_active": true, "kinetic_energy": "H 40%, C 36%, N 24%"}, {"frequency_cm-1": 1688, "symmetry": "Au (∥ b)", "relative_intensity": 29, "raman_active": false, "kinetic_energy": "C 43%, H 33%, N 24%"}, {"frequency_cm-1": 2974, "symmetry": "Bu (⊥ b)", "relative_intensity": 100, "raman_active": false, "kinetic_energy": "H 92%", "motion": "stretches N–H"}, {"frequency_cm-1": 2978, "symmetry": "Ag", "relative_intensity": null, "raman_active": true, "kinetic_energy": "H 92%", "motion": "stretches N–H"}, {"frequency_cm-1": 3178, "symmetry": "Bu (⊥ b)", "relative_intensity": 0, "raman_active": false, "kinetic_energy": "H 92%", "motion": "stretches C–H"}, {"frequency_cm-1": 3179, "symmetry": "Ag", "relative_intensity": null, "raman_active": true, "kinetic_energy": "H 92%", "motion": "stretches C–H"}, {"frequency_cm-1": 3210, "symmetry": "Au (∥ b)", "relative_intensity": 1, "raman_active": false, "kinetic_energy": "H 92%", "motion": "stretches C–H"}, {"frequency_cm-1": 3211, "symmetry": "Bg", "relative_intensity": null, "raman_active": true, "kinetic_energy": "H 92%", "motion": "stretches C–H"}, {"frequency_cm-1": 3211, "symmetry": "Bu (⊥ b)", "relative_intensity": 0, "raman_active": false, "kinetic_energy": "H 91%", "motion": "stretches C–H"}, {"frequency_cm-1": 3212, "symmetry": "Ag", "relative_intensity": null, "raman_active": true, "kinetic_energy": "H 91%", "motion": "stretches C–H"}, {"frequency_cm-1": 3415, "symmetry": "Bg", "relative_intensity": null, "raman_active": true, "kinetic_energy": "H 95%", "motion": "stretches N–H"}, {"frequency_cm-1": 3416, "symmetry": "Au (∥ b)", "relative_intensity": 56, "raman_active": false, "kinetic_energy": "H 95%", "motion": "stretches N–H"}, {"frequency_cm-1": 3431, "symmetry": "Bu (⊥ b)", "relative_intensity": 8, "raman_active": false, "kinetic_energy": "H 95%", "motion": "stretches N–H"}, {"frequency_cm-1": 3437, "symmetry": "Ag", "relative_intensity": null, "raman_active": true, "kinetic_energy": "H 95%", "motion": "stretches N–H"}, {"frequency_cm-1": 3582, "symmetry": "Au (∥ b)", "relative_intensity": 0, "raman_active": false, "kinetic_energy": "H 92%", "motion": "stretches N–H antisymmetrically"}, {"frequency_cm-1": 3584, "symmetry": "Bu (⊥ b)", "relative_intensity": 20, "raman_active": false, "kinetic_energy": "H 92%", "motion": "stretches N–H antisymmetrically"}, {"frequency_cm-1": 3588, "symmetry": "Bg", "relative_intensity": null, "raman_active": true, "kinetic_energy": "H 92%", "motion": "stretches N–H antisymmetrically"}, {"frequency_cm-1": 3588, "symmetry": "Ag", "relative_intensity": null, "raman_active": true, "kinetic_energy": "H 92%", "motion": "stretches N–H antisymmetrically"}]}, "ground_state": {"method": "r²SCAN+rVV10", "program": "dft", "energy_above_hull_meV_per_atom": 117, "magnetic_order": "none"}, "notes_on_the_results": {"notes": ["The Born charges, as means over directions and each element's atoms, are 0.31 for C, 0.37 for H, −1.06 for N and −1.35 for Cl. A line's dipole needn't follow from the mean Born charges, since their principal values run from −1.37 to 2.41 for C, from −0.03 to 1.60 for H, from −2.28 to −0.26 for N and from −1.72 to −0.94 for Cl."]}, "run_times": {"this_property": ["r²SCAN+rVV10 finite-difference Γ-point phonons with their ground state (34 atoms, 30 k-points): 5.1 min on 16 vCPUs (Intel Xeon).", "r²SCAN DFPT permittivity and Born charges with their ground state (34 atoms, 30 k-points, further k-points of its own for the field's response): 20 s on 16 vCPUs (Intel Xeon).", "Together these used 87 vCPU-minutes."]}}